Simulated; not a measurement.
{"film": "amorphous Ga–Zn oxide (Ga:Zn = 1:5)", "defect": "one added H", "method": "Plane-wave PAW DFT in VASP 6.6.1, with the potentials In_d, Ga_d_GW, Zn, O and H, at 450 eV, in a periodic amorphous cell of about 72 metal atoms, made self-consistent at the one k-point (¼, ¼, ¼). Each run begins with a rough one in PBEsol, which in a charged cell gives a BRMIX warning, as it starts from neutral atoms. Every run is a single point at a structure that r²SCAN relaxed in our DFT code, in a cell that a learned potential had quenched. A defect's structure is a minimum from a search about one site. It needn't be the lowest there, nor its charge the stable one. The cell has one defect for about 100 O, and a uniform background cancels any charge. Its O are matched to the perfect film's by the least movement, which also names any vacant site, and a distance from the defect is from the nearest of that site and its H. r²SCAN and LAK are meta-GGAs, and HSE06 is a screened hybrid. A quadrupole coupling, as NMR sees it, is C_Q = eQV_zz/h, where V_zz is the largest principal value in size of the electric field gradient at the nucleus, with the atoms at rest and no spin. η is that tensor's asymmetry, from 0 to 1, and near 1 the sign of C_Q means little. Q is 2.85783 for ²H, −25.58 for ¹⁷O, 772 for ¹¹⁵In, 107 for ⁷¹Ga and 122 for ⁶⁷Zn, in mb (Pyykkö, Mol. Phys. 116, 1328, 2018), the last good to 8%. The cores are frozen, so their polarisation is left out. The atoms described are any H, any hydroxyl's O, the nearest metal to any H on metal and, where electrons are trapped, the nearby metal or pair of metals whose spheres gain most s electrons in r²SCAN. Beside an H, those must also match the metals that hold the electrons in our DFT code. If that leaves no O or no metal, the most changed one is added, which is that within 4 Å whose 1s level the defect moves most, up or down. In, Ga and Zn count as bonded to O within 2.65, 2.35 and 2.5 Å, and to H within 2.45, 2.2 and 2.25, and H to O within 1.3.", "film's_making": "The film is modelled by 7 cubic, periodic and stoichiometric cells of 150 atoms, with no surface and no hydrogen of their own. A learned potential cooled each from a melt, at 30 K/ps from 1,900 to 700 K, at no pressure. Most compositions were cooled more slowly, but those like this one then tend to crystallise. 1 more of this film's cells was dropped for beginning to crystallise. r²SCAN relaxed the cells to zero pressure, though a cube keeps a shear stress of about 1 GPa, and aged them: it put a vacancy (neutral, and +2) or a proton at each O, or a hydride beside each metal atom, relaxed, undid that and relaxed again, and kept any form that was over 0.04 eV lower with no O–O or metal–metal bond. A wider search can still find lower ones. A sputtered or ALD film isn't made so, and its structure may differ.", "known_errors": "Against PySCF's r²SCAN with all electrons in 11 small molecules, the gradients at In, Ga and Zn were on average 10 to 12% too small with the usual potentials, and 2 to 4% with semicore ones, which free the next s and p shells. With either they were about 4% too small at O, and 3% too large at H. In four cells of amorphous InGaZnO₄, semicore potentials raised In's by 10%, Ga's by 9% and Zn's by 4%. No value here is corrected for that. In five defects' cells with the usual potentials, a cutoff of 600 eV or four k-points moved an element's in r²SCAN by under 1% on average. No larger cell was tried, and no second code has repeated a film.", "lab_check": "Against seven measured couplings of Zn, Ga and O in crystalline oxides and hydroxides, r²SCAN's median miss was 20%, which misses our bar of 15%, LAK's 20% and HSE06's 18%. r²SCAN's were 20 to 26% too small at three Ga, 43% at the one Zn, and up to 17% too large at three O. With semicore potentials, which we tried afterwards, its median miss was 18%. We found none at In or H, or in a film.", "series": "Quadrupole couplings: added H atoms in amorphous Ga–Zn oxide (Ga:Zn = 1:5)", "cell": {"name": "cell 1, site 76", "atoms_with_no_defect": "Ga12 Zn60 O78", "side_Å": 12.43, "film's_density_g/cm³": 5.27}, "charge": "−1", "hydrogen_is": "H on metal", "atoms_within_4_Å_of_the_defect_or_described_below,_by_their_numbers_in_this_cell,_xyz_in_Å": "H 150: 0.00 0.00 0.00; Zn 45: -0.20 -0.08 1.61; Zn 32: 1.40 -0.94 -0.38; O 111: -1.21 -0.71 -2.10; O 117: -1.23 1.69 1.81; O 83: 2.56 0.45 -1.02; O 132: 1.75 -2.06 1.13; O 102: -1.09 -1.81 2.16; Zn 27: -2.74 1.55 0.46; Zn 18: -1.42 1.06 -2.68; Zn 46: 1.63 1.57 -2.31; O 76: 1.16 0.01 3.03; O 85: 1.28 -2.45 -1.72; Zn 12: 0.24 -1.44 -3.11; Ga 10: -2.73 -1.73 1.26; O 149: -2.56 2.04 -1.35; O 108: -0.02 2.51 -2.58; Zn 30: 1.70 1.78 2.65; Zn 15: 0.35 -3.18 1.72; O 77: -3.51 -0.10 1.22; O 109: -2.76 -2.53 -0.33; Zn 28: -2.93 -1.45 -1.94; O 105: 1.55 -0.09 -3.62; Zn 21: 2.67 -1.44 2.60", "about_this_form": ["This form came from a search for H on metal, which usually isn't the lowest at this charge: in r²SCAN a hydroxyl beside a metal–metal bond is often lower."], "nuclei": [{"nucleus": "²H of atom 150", "is": "an H on metal", "neighbours_(and_how_many_O_each_metal_has)": "Zn at 1.62 Å (3 O), Zn at 1.73 Å (3 O); nearest O at 2.53 and 2.77 Å", "C_Q_MHz": {"r²SCAN": 0.051, "LAK": 0.053, "HSE06": 0.052}, "η": {"r²SCAN": 0.81, "LAK": 0.8, "HSE06": 0.82}}, {"nucleus": "¹⁷O of atom 132", "is": "the most changed O within 4 Å", "neighbours_(and_how_many_O_each_metal_has)": "Zn at 1.84 Å (4 O), Zn at 1.89 Å (4 O), Zn at 1.91 Å (3 O)", "from_the_defect_Å": 2.93, "in_the_perfect_film": "Zn at 1.89 Å (3 O), Zn at 1.94 Å (4 O), Zn at 1.95 Å (5 O), Zn at 2.10 Å (4 O)", "moved_from_there_Å": 0.64, "in_the_perfect_film_in_r²SCAN": {"C_Q_MHz": -2.51, "η": 0.98}, "C_Q_MHz": {"r²SCAN": 5.01, "LAK": 4.75, "HSE06": 5.06}, "η": {"r²SCAN": 0.01, "LAK": 0.03, "HSE06": 0.01}}, {"nucleus": "⁶⁷Zn of atom 45", "is": "the nearest metal to an H on metal", "neighbours": "O at 1.97, 2.02 and 2.06 Å; H at 1.62 Å; nearest metal Zn at 2.69 Å", "from_the_defect_Å": 1.62, "in_the_perfect_film": "O at 1.96, 1.98, 2.02 and 2.10 Å; nearest metal Zn at 2.87 Å", "moved_from_there_Å": 0.29, "in_the_perfect_film_in_r²SCAN": {"C_Q_MHz": 26.4, "η": 0.11}, "C_Q_MHz": {"r²SCAN": -19.3, "LAK": -19.6, "HSE06": -20.4}, "η": {"r²SCAN": 0.55, "LAK": 0.55, "HSE06": 0.52}}], "other_atoms_within_4_Å": {"columns": "the atom (and its neighbours), its distance from the defect in Å, C_Q in MHz in the perfect film in r²SCAN, the same here in r²SCAN, LAK and HSE06, and η here in r²SCAN", "rows": ["Zn 32 (3 O and 1 H, was 3 O) 1.73 54.9 -20.1 -20.1 -20.8 0.75", "O 111 (Zn3) 2.53 -2.37 4.13 3.94 4.25 0.47", "O 117 (Zn4) 2.77 2.85 1.77 1.72 1.79 0.45", "O 83 (Zn4, was Zn3) 2.80 4.70 3.98 3.68 4.08 0.47", "O 102 (GaZn3) 3.02 2.51 -2.79 -2.72 2.86 0.96", "Zn 27 (4 O) 3.18 -24.6 -23.1 -23.4 -24.2 0.42", "Zn 18 (4 O) 3.21 17.7 19.3 19.5 19.8 0.83", "Zn 46 (4 O) 3.24 -21.4 -24.5 -24.8 -25.8 0.56", "O 76 (Zn4) 3.24 -3.22 -2.78 -2.71 -2.82 0.64", "O 85 (GaZn3) 3.26 3.00 2.54 2.42 2.65 0.87", "Zn 12 (4 O) 3.44 12.8 -14.5 -14.6 -15.0 0.32", "Ga 10 (4 O) 3.47 26.7 26.2 26.4 27.5 0.39", "O 149 (Zn4) 3.54 2.31 2.30 2.18 2.34 0.95", "O 108 (Zn4) 3.60 1.67 1.73 1.71 1.74 0.26", "Zn 30 (3 O) 3.61 55.2 55.9 56.7 56.7 0.28", "Zn 15 (4 O) 3.64 -21.1 -20.1 -20.3 -21.0 0.61", "O 77 (GaZn2) 3.72 -4.61 -4.74 -4.43 -4.94 0.92", "O 109 (GaZn2) 3.76 4.33 4.66 4.34 4.83 0.55", "Zn 28 (4 O) 3.80 20.8 21.9 22.3 22.5 0.62", "O 105 (Zn4) 3.94 2.99 2.77 2.54 2.90 0.46", "Zn 21 (4 O, was 5 O) 4.00 -26.1 -41.3 -41.8 -43.6 0.95"]}, "run_times": ["r²SCAN ground state, with core levels and field gradients, in VASP, 2 runs (150 to 151 atoms): 291 to 495 s each on 16 vCPUs (AMD EPYC, Intel Xeon).", "LAK ground state, with core levels and field gradients, in VASP (151 atoms): 323 s on 16 vCPUs (Intel Xeon).", "HSE06 ground state, with core levels and field gradients, in VASP (151 atoms): 2,426 s on 16 vCPUs (Intel Xeon)."]}